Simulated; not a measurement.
{"formula": "CaGe2O5", "space_group": "P-1", "property": "lattice thermal conductivity", "of": {"temperature_K": 600}, "method": {"name": "the phonons' Boltzmann equation with three-phonon, four-phonon and isotope scattering, and wave-like tunnelling between branches, on forces from r²SCAN", "program": "The DFT code, phono3py 4.13 and FourPhonon 1.3, with our own scripts for the force constants", "known_error": "In our test of r²SCAN near 300 K on 44 crystals that are bonded in three dimensions, it lay typically 13% above single crystals' measured values and 50% above polycrystals', and one in ten was off by a factor of 2."}, "notes": ["The conductivity is a mean over directions, for the perfect lattice as it is at 0 K, whether or not that survives to this temperature.", "The force constants were fitted to the forces in 142 randomly displaced supercells, with Born charges found by perturbation theory with r²SCAN.", "The strongest bonds set the cubic forces' share, which says little of a loosely held atom.", "The carriers' medians are weighted by the heat that each mode carries, and that of the free path needn't be the product of the other two. These medians follow whichever modes still carry the heat, so more scattering can raise them.", "Branches are counted from the lowest at each wavevector.", "The phonons' mesh has 441 wavevectors, and a listed mode's share of the heat is that of all its equivalent wavevectors together. The modes nearest Γ also stand for the longer waves that the mesh misses, so their shares, and those of the lowest frequencies, depend on the mesh.", "Tunnelling between branches is in the conductivity, and is left out of the shares of the heat and of the medians. Tunnelling isn't calculated again for any figure in grains, with one isotope or without four-phonon scattering.", "The grains' walls are taken to scatter every phonon.", "Wavevectors q are in the reciprocal axes of the conventional cell.", "The remaining notes are on the crystal's structure and ground state.", "The gap in r²SCAN is typically 20 to 30% too narrow, by our tests."], "structure": {"cell": {"a": 5.424, "b": 5.536, "c": 6.882, "alpha": 105.19, "beta": 101.96, "gamma": 106.73}, "sites": [["Ca", "2i", 0.3387, 0.6807, 0.2308], ["Ge", "1a", 0, 0, 0], ["Ge", "1b", 0, 0, 0.5], ["Ge", "2i", 0.3113, 0.6807, 0.7421], ["O", "2i", 0.068, 0.9299, 0.2459], ["O", "2i", 0.0787, 0.6851, 0.8849], ["O", "2i", 0.2597, 0.3571, 0.5812], ["O", "2i", 0.3, 0.8867, 0.589], ["O", "2i", 0.3777, 0.2346, 0.0656]], "relaxed_in": "r²SCAN", "starting_structure": "a measured one from the Crystallography Open Database"}, "values": {"conductivity_W_per_m_K": 4.0, "conductivity_by_axis_W_per_m_K": {"a": 3.8, "b": 3.9, "c": 3.8}, "principal_conductivities_W_per_m_K": [3.4, 3.9, 4.6], "isotopically_pure_conductivity_W_per_m_K": 4.0, "conductivity_in_100_nm_grains_W_per_m_K": 3.4, "lattice_thermal_diffusivity_mm2_per_s": 1.2, "isochoric_heat_capacity_MJ_per_m3_K": 3.32, "heat_carriers": {"median_free_path_nm": 12, "median_speed_km_per_s": 3.7, "median_lifetime_ps": 2.9, "percent_of_heat_capacity_that_carries_half_the_heat": 0.86}, "frequency_below_which_heat_is_carried_cm-1": {"50%": 82, "90%": 273}, "percent_of_heat_by_frequency_cm-1": {"0 to 50": 18, "50 to 100": 43, "100 to 150": 15, "150 to 200": 7, "200 to 250": 5, "250 to 300": 3, "300 to 350": 2, "350 to 400": 2, "over 400": 5}, "percent_of_heat_by_branch": {"1": 22, "2": 28, "3": 20, "4": 3, "5": 4, "6": 2, "7 to 48": 21}, "modes_that_carry_the_most_heat": [{"branch": 3, "at": "q = (0, 0, 1/7)", "equivalent_wavevectors": 2, "frequency_cm-1": 57, "speed_km_per_s": 7.4, "lifetime_ps": 16, "percent_of_heat": 4.7}, {"branch": 3, "at": "q = (1/9, −1/7, 0)", "equivalent_wavevectors": 2, "frequency_cm-1": 77, "speed_km_per_s": 7.6, "lifetime_ps": 5.6, "percent_of_heat": 2.1}, {"branch": 3, "at": "q = (1/9, 0, 0)", "equivalent_wavevectors": 2, "frequency_cm-1": 55, "speed_km_per_s": 7.3, "lifetime_ps": 7.2, "percent_of_heat": 2.0}, {"branch": 2, "at": "q = (0, 0, 1/7)", "equivalent_wavevectors": 2, "frequency_cm-1": 31, "speed_km_per_s": 4.6, "lifetime_ps": 18, "percent_of_heat": 2.0}, {"branch": 2, "at": "q = (1/9, 0, −1/7)", "equivalent_wavevectors": 2, "frequency_cm-1": 38, "speed_km_per_s": 5.1, "lifetime_ps": 14, "percent_of_heat": 2.0}, {"branch": 2, "at": "q = (1/9, 0, 0)", "equivalent_wavevectors": 2, "frequency_cm-1": 34, "speed_km_per_s": 4.5, "lifetime_ps": 18, "percent_of_heat": 1.8}, {"branch": 3, "at": "q = (0, 1/7, 0)", "equivalent_wavevectors": 2, "frequency_cm-1": 72, "speed_km_per_s": 7.1, "lifetime_ps": 5.6, "percent_of_heat": 1.8}, {"branch": 3, "at": "q = (0, 1/7, −1/7)", "equivalent_wavevectors": 2, "frequency_cm-1": 64, "speed_km_per_s": 6.2, "lifetime_ps": 5.3, "percent_of_heat": 1.3}], "heat_capacity_weighted_anharmonic_linewidth_percent_of_frequency": 3.8, "cubic_forces_at_classical_thermal_displacements_percent_of_harmonic": 20, "four_phonon_percent_of_heat_carrying_phonons_scattering": 11, "tunnelling_percent_of_conductivity": 20}, "ground_state": {"method": "r²SCAN", "program": "dft", "energy_above_hull_meV_per_atom": 0, "magnetic_order": "none"}, "notes_on_the_results": {"notes": ["The direction of the lowest principal value lies 38° from c.", "The conductivity would be 10% higher without four-phonon scattering, and unchanged in the relaxation-time approximation.", "Our own correction for the longest sound waves, which phono3py's mesh samples poorly, gives 12% of the conductivity.", "A separate calculation of its harmonic spectrum, by frozen waves, found no imaginary mode at its own wavevectors."]}, "run_times": {"this_property": ["Drawing of randomly displaced supercells: 3 s on 4 vCPUs (Intel Xeon).", "r²SCAN single point, 106 runs: from 5 s (48 atoms, 12 k-points) to 23 s (80 atoms, 12 k-points) on 16 vCPUs, summing to 19 min.", "r²SCAN single point, 40 runs: from 13 s (48 atoms, 6 k-points) to 26 s (48 atoms, 9 k-points) on 4 vCPUs (AMD EPYC), summing to 13 min.", "r²SCAN DFPT permittivity and Born charges with their ground state (16 atoms, 60 k-points, 60-point k-mesh for the density and further k-points of its own for the field's response): 22 s on 16 vCPUs (AMD EPYC).", "phono3py and FourPhonon, phonon Boltzmann transport with three-phonon scattering and randomly sampled four-phonon processes, after a fit of force constants to given forces (16 atoms, 441 three-phonon q-points): 11 min on 16 vCPUs (AMD EPYC).", "Together these used 9.1 vCPU-hours."]}}